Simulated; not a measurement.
{"formula": "Cu2C3N3H5I2", "space_group": "P-1", "property": "orbital make-up of the electronic states", "method": {"name": "r²SCAN+rVV10, with Löwdin's projections of the states", "program": "our DFT code", "known_error": "In our tests on 61 crystals, our DFT code and VASP agreed within 0.05 eV on a centre and 1 point on a share nine times in ten, but another choice of orbitals often changes a share by 10 to 60% of itself, and typically moves a centre by 0.1 eV, or by 0.3 for an early metal's d and 0.7 for a metal's p."}, "notes": ["Our DFT code projects the states on free atoms' orbitals, made orthogonal by Löwdin's method, and our own script averages over energy, so counts and shares are approximate.", "A shell's centre is the mean energy of the middle 80% of its filled states, over all its element's atoms, and its marks are the means around their 10% and 90% points. Its count includes its share of the bonds, so a formally empty shell has one too.", "Energies are from the valence-band top, and states are counted down to −12 eV. A shell may have gaps between its marks, so its centre is a mean and needn't be a level. Weight in a distant band can pull a mark far out, and the centre too.", "The shares of the highest filled and the lowest empty state are means over any states that are degenerate with them. Those within 0.3 eV can differ, since a flatter band nearby can outweigh that state.", "The rest of the states lies in shells that aren't named, such as most elements' outer s, or in no orbital, as between the atoms. Most metals' empty p shells aren't projected on, so their neighbours' counts and shares take in part of that weight.", "These states are calculated without spin–orbit coupling, which would split I 5p.", "The remaining notes are on the crystal's structure and ground state.", "r²SCAN binds monovalent Cu in halides too weakly against divalent Cu and the metal, by 0.3 to 0.5 eV for each Cu atom in our tests against measurement. So it makes the real CuCl, CuBr and CuI unstable, and halides with less Cu too stable.", "r²SCAN+rVV10 puts Cu's and Ag's filled d levels too high, so such a compound's gap is typically 0.6 to 1.1 eV too narrow, and can close."], "caution": "Some of these results are doubtful; see the notes after them.", "structure": {"cell": {"a": 7.745, "b": 8.319, "c": 8.13, "alpha": 115.98, "beta": 97.9, "gamma": 105.73}, "sites": [["Cu", "2i", 0.0944, -0.0126, 0.1316], ["Cu", "2i", 0.3445, 0.0102, 0.9377], ["C", "2i", -0.0006, 0.3454, 0.6275], ["C", "2i", 0.1684, 0.7255, 0.51], ["C", "2i", 0.2902, 0.2656, 0.61], ["N", "2i", 0.0003, 0.1157, 0.3545], ["N", "2i", 0.0986, 0.2434, 0.5375], ["N", "2i", 0.1627, 0.8647, 0.6746], ["H", "2i", 0.0544, 0.4562, 0.7764], ["H", "2i", 0.2899, 0.6868, 0.5001], ["H", "2i", 0.3005, 0.1243, 0.5468], ["H", "2i", 0.3257, 0.3306, 0.765], ["H", "2i", 0.3843, 0.3577, 0.5711], ["I", "2i", 0.2331, 0.3052, 0.1072], ["I", "2i", 0.3428, 0.8327, 0.1316]], "relaxed_in": "r²SCAN+rVV10", "starting_structure": "a measured one from the Crystallography Open Database"}, "values": {"filled_shells": {"Cu 3d": {"electrons_per_atom": 9.8, "centre_eV": -1.44, "lower_mark_eV": -3.3, "upper_mark_eV": -0.4}, "C 2p": {"electrons_per_atom": 2.8, "centre_eV": -6.9, "lower_mark_eV": -10.7, "upper_mark_eV": -3.3}, "N 2p": {"electrons_per_atom": 2.7, "centre_eV": -6.28, "lower_mark_eV": -9.6, "upper_mark_eV": -3.0}, "H 1s": {"electrons_per_atom": 0.6, "centre_eV": -7.59, "lower_mark_eV": -10.7, "upper_mark_eV": -5.3}, "I 5p": {"electrons_per_atom": 5.5, "centre_eV": -2.87, "lower_mark_eV": -4.5, "upper_mark_eV": -0.6}}, "shares_within_0.3_eV_of_the_valence_band_top_percent": {"Cu 3d": 63, "I 5p": 30, "N 2p": 3, "C 2p": 1, "the rest": 3}, "shares_within_0.3_eV_of_the_conduction_band_bottom_percent": {"N 2p": 70, "C 2p": 15, "H 1s": 3, "Cu 3d": 3, "I 5p": 2, "the rest": 7}, "shares_of_the_highest_filled_state_percent": {"Cu 3d": 58, "I 5p": 36, "N 2p": 2, "the rest": 2}, "shares_of_the_lowest_empty_state_percent": {"N 2p": 64, "C 2p": 18, "H 1s": 4, "Cu 3d": 3, "I 5p": 2, "the rest": 9}}, "ground_state": {"method": "r²SCAN+rVV10", "program": "our DFT code", "energy_above_hull_meV_per_atom": 226, "magnetic_order": "none"}, "notes_on_the_results": {"notes": ["What a shell has below the lowest energy that is counted, as in the 2s bands of N, O and F, is left out, so its count can be short. That limit may run through a band here, so the marks and centres of C 2p and H 1s may depend on it."]}, "run_times": {"this_property": ["Our DFT code, r²SCAN+rVV10 single point with density of states (30 atoms, 4×4×4 k-mesh, 8×8×8 k-mesh for the density of states): 1.9 min on 16 vCPUs (AMD EPYC)."]}}